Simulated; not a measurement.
{"subject": "Segregation of Cu in place of Sc to the coincidence interface of Al3Sc(111) with Ru(0001)", "series": ["Guests in place of Sc at the coincidence interface of Al3Sc(111) with Ru(0001), in which the guest changes", "Cu in place of Sc at the interfaces of Al3Sc (L12), in which the other material or the faces that meet changes"], "method": "Plane-wave PAW r²SCAN, at a cutoff of 450 eV, with no spin–orbit coupling, zero-point energy or entropy. The periodic cell has 124 sites and one guest for every 0.87 nm² of the interface, 10.0 Å from its images. Its size is fixed, and its second interface, whose atoms are held, is 14.1 Å away across the Al3Sc. The learned potential PET-MAD proposed forms at the interface from 36 starts. r²SCAN relaxed 4 of those forms, mostly the likeliest to be lowest. The perfect crystal, in a cell of 108 sites, was searched likewise. Throughout, the perfect crystal included, the guest replaces one Sc atom. It may prefer another sort of site, which isn't compared here. A guest beside a vacancy wasn't tried, and a large one may lie lower there. Nor was it tried on the sites of the Ru or inside that, where it may lie lower. Relaxations ran to 0.015 eV/Å, looser than the program's default, on 4 k-points with a Gaussian smearing of 0.25 eV. Each energy is a single point on 27 k-points, at a smearing of 0.15 eV, with a search for lower electronic states, extrapolated to no smearing. In those the program solves a few k-points and interpolates to the rest, which isn't its default, and the search's trials take a coarser mesh. The other cells' meshes are about as dense. The other methods are such single points on r²SCAN's lowest structures, scaled to their own volume of Al3Sc: PBEsol (360 eV, lengths × 0.9961) and RPBE (360 eV, lengths × 1.0128). Neighbours are an element's atoms up to 1.25 times as far as its nearest. A segregation energy is a form's energy less that of the guest's lowest form in the perfect crystal, so a negative one means that the interface binds it. Whether the guest would dissolve or precipitate isn't tested.", "known_errors": "In our tests on 6 cases at interfaces, twice the area moved the lowest segregation energy by 0.04 eV on average (8% of the mean size, and at most 0.11 eV), and the change in the work of separation by 0.07 eV on average (8% of the mean size, and at most 0.18 eV). Harder searches on other potentials found a form over 0.05 eV lower, in the bulk or at the interface, in none of 20 random cases, and on the faces in 4 of 20. None of those tests had a compound wire or SiO2. ", "lab_check": "Too few measurements could be compared to pass or fail our segregation energies at interfaces. Against the only one, a loosely measured enthalpy at Al's interface with Al₂O₃, r²SCAN bound the guest too weakly, by 57% of the measured size.", "clean_interface": {"method": "r²SCAN", "surface_cells_of_wire_and_partner": [3, 13], "angle_between_their_shortest_lattice_vectors_deg": 16.1, "wire_strain_percent": 0, "partner_principal_strains_percent": [2.7, 2.7], "wire_thickness_A": 14.1, "partner_thickness_A": 8.5, "wire_atoms_in_a_full_layer": 12, "wire_atoms_added_at_the_interface": 0, "wires_outer_layers": [{"atoms": 12, "spacing_from_the_partners_first_layer_A": 2.17}], "pairs_across_the_interface": {"Al-Ru": {"shortest_A": 2.42, "within_3.2_A": {"pairs_per_nm2": 31.1, "mean_A": 2.71}}, "Sc-Ru": {"shortest_A": 2.45, "within_3.79_A": {"pairs_per_nm2": 15.0, "mean_A": 3.11}}}, "work_of_separation_J_m2": 3.97, "work_of_parting_one_layer_within_the_wire_J_m2": 2.54, "found_by": "learned potentials' searches over translations and the number of the wire's formula units, with the lowest forms relaxed in r²SCAN. The orientation and termination were chosen, and the interface was kept sharp."}, "in_the_perfect_crystal": [{"form": "in place of Sc", "r²SCAN": {"site_without_the_guest": {"neighbours": "12 Al at a mean 2.89 Å", "Voronoi_volume_A3": 17.1}, "guest_off_that_site_A": 0.48, "guest_to_neighbours_A": {"Al": [2.56, 2.56, 2.56, 2.57, 2.83, 2.83, 2.85, 2.86, 3.16, 3.16, 3.16, 3.18]}, "guest_Voronoi_volume_A3": 15.9, "largest_move_of_the_host_A": 0.09, "guest_Bader_charge_e": -0.92}}], "at_the_interface": [{"form": "in place of Sc, 1.2 Å from the plane", "such_places_per_nm2": 1.15, "r²SCAN": {"site_without_the_guest": {"neighbours": "1 Ru at a mean 2.45 Å and 9 Al at a mean 2.91 Å", "Voronoi_volume_A3": 17.4}, "guest_off_that_site_A": 0.49, "guest_to_neighbours_A": {"Al": [2.5, 2.5, 2.5, 2.78, 2.79, 2.8, 2.83, 2.83, 2.84], "Ru": [2.64]}, "guest_Voronoi_volume_A3": 14.7, "largest_move_of_the_host_A": 0.3, "guest_Bader_charge_e": -1.31, "segregation_energy_eV": -1.5}}, {"form": "in place of Sc, 1.2 Å from the plane", "such_places_per_nm2": 1.15, "r²SCAN": {"site_without_the_guest": {"neighbours": "3 Ru at a mean 2.78 Å and 9 Al at a mean 2.88 Å", "Voronoi_volume_A3": 16.6}, "guest_to_neighbours_A": {"Al": [2.7, 2.7, 2.7, 2.73, 2.73, 2.76, 2.84, 2.86, 2.87], "Ru": [2.77, 2.78, 2.79]}, "guest_Voronoi_volume_A3": 15.0, "largest_move_of_the_host_A": 0.19, "guest_Bader_charge_e": -0.47, "segregation_energy_eV": -0.99}}, {"form": "in place of Sc, 1.2 Å from the plane (the tightest site)", "such_places_per_nm2": 1.15, "r²SCAN": {"site_without_the_guest": {"neighbours": "3 Ru at a mean 2.77 Å and 9 Al at a mean 2.87 Å", "Voronoi_volume_A3": 16.4}, "guest_to_neighbours_A": {"Al": [2.7, 2.71, 2.72, 2.73, 2.74, 2.75, 2.81, 2.82, 2.83], "Ru": [2.78, 2.79, 2.79]}, "guest_Voronoi_volume_A3": 14.9, "largest_move_of_the_host_A": 0.16, "guest_Bader_charge_e": -0.51, "segregation_energy_eV": -0.94}}, {"form": "in place of Sc, 2.8 Å from the plane (the roomiest site)", "such_places_per_nm2": 3.46, "r²SCAN": {"site_without_the_guest": {"neighbours": "12 Al at a mean 2.91 Å", "Voronoi_volume_A3": 17.5}, "guest_off_that_site_A": 0.86, "guest_to_neighbours_A": {"Al": [2.45, 2.49, 2.51, 2.58, 2.65, 2.78, 2.94]}, "guest_Voronoi_volume_A3": 16.5, "largest_move_of_the_host_A": 0.23, "guest_Bader_charge_e": -1.38, "segregation_energy_eV": -0.35}}], "lowest_form": {"segregation_energy_eV": {"r²SCAN": -1.5, "PBEsol": -1.42, "RPBE": -1.29}, "agreement": "The methods agree on the sign. In r²SCAN, PBEsol and RPBE the interface binds the guest. They span 0.21 eV, or 14% of the largest."}, "cohesion": {"method": "The cell is parted between its two materials by 13 Å of vacuum, with a dipole correction, and relaxed. The change in the work of separation is the guest's energy on the faces less that in its lowest form at the interface (Rice and Wang's measure), so a positive one strengthens it and a negative one embrittles it. This is ideal brittle parting, with no plasticity, and it matters only as far as the guest gathers there. r²SCAN relaxed 7 of the potential's forms on the faces. The two materials stay joined at the cell's second interface.", "lab_check": "This sort missed its lab check, of the sign of a guest's effect on adhesion. With the guest in the lowest form that counted on either face, r²SCAN (in some cases r²SCAN+rVV10) had the right sign in 12 of 13 cases where it lowers a measured adhesion, and in 6 of 11 where it raises one (3 of 11 before we found values on oxides' faces unsound, and stopped counting them). With the guest kept on the wire's face those were 9 of 13 and 9 of 11. Most of the measurements are loose, and a bare face can be far more reactive than a real one.", "doubts": ["Some of these results are doubtful; see the notes after them."], "with_the_guest_on_the_face_of_the_wire": {"form": "in place of Sc, 0.4 Å beneath the outermost plane of the face of Al3Sc, though open to the vacuum", "r²SCAN": {"site_without_the_guest": {"neighbours": "9 Al at a mean 2.88 Å"}, "guest_off_that_site_A": 0.43, "guest_to_neighbours_A": {"Al": [2.55, 2.56, 2.6, 2.61, 2.8, 2.86, 2.89]}, "largest_move_of_the_host_A": 0.12, "guest_Bader_charge_e": -1.0, "change_in_work_function_eV": -0.05, "segregation_energy_eV": -0.57}, "change_in_work_of_separation_eV_per_guest": {"PBEsol": 0.9}, "at_this_coverage": {"r²SCAN": {"J_m2": 0.17, "percent_of_the_clean_work": 4.3}}}, "with_the_guest_on_the_face_of_the_other_material": {"form": "1.8 Å beyond the outermost plane of the face of Ru, with one Sc site left empty on the other face", "r²SCAN": {"site_without_the_guest": {"neighbours": "9 Al at a mean 2.88 Å"}, "guest_to_neighbours_A": {"Ru": [2.48, 2.49, 2.49]}, "largest_move_of_the_host_A": 0.15, "guest_Bader_charge_e": 0.03, "change_in_work_function_eV": -0.24, "segregation_energy_eV": 0.42}, "change_in_work_of_separation_eV_per_guest": {"r²SCAN": 1.92, "PBEsol": 1.89, "RPBE": 1.75}, "at_this_coverage": {"r²SCAN": {"J_m2": 0.35, "percent_of_the_clean_work": 8.9}}, "agreement": "The methods agree on the sign. In r²SCAN, PBEsol and RPBE it raises the work of this parting, which isn't the easiest. They span 0.17 eV, or 9% of the largest."}, "notes_on_the_results": {"doubts": ["The clean Al3Sc parts more easily within itself, so this isn't where the joint would break, and its own atoms may also gain by staying on the other face."]}}, "structure": {"about": "The lowest form at the interface, relaxed in r²SCAN, in Å, from the guest outwards. The interface is normal to z.", "cell": [[8.669, 5.005, 0.0], [-8.669, 5.005, 0.0], [0.0, 0.0, 22.54]], "atoms": "Cu 0.00 0.00 0.00; Al -1.43 -0.87 -1.85; Al 1.47 -0.80 -1.85; Al -0.04 1.68 -1.85; Ru 0.01 -0.01 2.64; Al 1.63 -2.17 0.62; Al 1.07 2.50 0.63; Al -2.70 -0.33 0.63; Al -1.06 -2.54 0.66; Al 2.73 0.35 0.66; Al -1.68 2.19 0.67; Sc 0.04 -3.36 -1.85; Sc 2.89 1.72 -1.85; Sc -2.94 1.65 -1.84; Ru -0.57 2.74 2.74; Ru -2.09 -1.89 2.74; Ru -2.66 0.83 2.78; Ru 2.69 -0.89 2.74; Ru 2.07 1.89 2.77; Ru 0.62 -2.75 2.77; Al -1.45 0.83 -4.21; Al 1.45 0.84 -4.21; Al 0.01 -1.67 -4.21; Al 2.89 -3.29 -1.81; Al 1.41 4.15 -1.81; Al -4.30 -0.86 -1.81; Al -2.86 -3.32 -1.83; Al 4.31 -0.81 -1.83; Al -1.45 4.14 -1.83; Al 4.31 -2.47 0.65; Al -4.31 -2.51 0.65; Al 0.00 5.00 0.65; Ru 0.47 1.51 4.79; Ru -1.54 -0.38 4.79; Ru 1.10 -1.17 4.79; Sc -2.89 -1.67 -4.20; Sc 0.00 3.34 -4.20; Sc 2.89 -1.67 -4.20; Ru 4.64 1.12 2.74; Ru -4.64 -1.14 2.73; Ru -2.17 2.33 4.84; Sc -5.77 0.00 0.51; Ru 3.12 0.71 4.84; Ru -0.92 -3.07 4.84; Sc 5.79 0.00 0.52; Al -4.33 0.84 -4.21; Al 2.89 3.33 -4.21; Al 1.44 -4.17 -4.21; Al -1.44 -4.17 -4.21; Al 4.34 0.84 -4.21; Ru -5.35 1.53 2.74; Ru 5.39 -1.57 2.74; Ru -4.21 0.38 4.82; Ru 2.46 3.45 4.82; Ru 1.78 -3.86 4.82; Ru -0.23 4.27 4.84; Ru -3.58 -2.35 4.84; Ru 3.84 -1.95 4.84; Sc 0.00 0.00 -6.58; Ru 0.01 -0.01 6.88; Al -2.89 0.01 -6.57; Al 1.46 2.50 -6.57; Al 1.44 -2.51 -6.57; Al -1.45 2.50 -6.58; Al -1.44 -2.51 -6.58; Al 2.90 0.00 -6.58; Al 5.78 -1.67 -4.21; Ru -2.63 0.76 6.89; Ru 1.99 1.90 6.89; Ru 0.66 -2.68 6.89; Ru -0.63 2.73 6.90; Ru -2.04 -1.93 6.89; Ru 2.70 -0.82 6.89; Ru 5.79 -0.01 4.85; Ru -7.32 -0.42 2.74; Ru 7.33 0.42 2.74; Al -4.33 2.50 -6.58; Al 4.34 2.50 -6.58; Ru -4.68 -1.18 6.87; Ru 4.66 1.12 6.91; Sc -5.77 0.00 -6.58; Sc 5.78 0.00 -6.60; Ru -5.29 1.52 6.87; Ru 5.38 -1.54 6.91; Al 0.01 1.64 -8.94; Al -1.42 -0.82 -8.94; Al 1.43 -0.83 -8.94; Ru -1.53 -0.42 8.98; Ru 0.42 1.54 8.98; Ru 1.14 -1.13 8.98; Ru -2.15 2.28 8.97; Ru -0.90 -3.02 8.97; Ru 3.07 0.72 8.97; Sc -2.87 1.68 -8.95; Sc 2.91 1.65 -8.95; Sc -0.02 -3.34 -8.96; Ru -4.16 0.28 8.92; Ru 2.34 3.46 8.92; Ru 1.84 -3.76 8.92; Al -4.33 -0.81 -8.94; Al -1.44 4.16 -8.97; Al 4.34 -0.83 -8.97; Ru -0.17 4.39 9.01; Ru -3.71 -2.36 9.01; Ru 3.90 -2.05 9.01; Ru -7.33 -0.36 6.87; Ru 7.32 0.41 6.91; Ru 5.79 -0.01 9.05; Al -5.79 1.65 -8.93; Al 5.79 1.66 -8.97; Al -8.67 0.00 -6.58; Al -1.45 0.91 11.08; Al 1.53 0.80 11.08; Al -0.06 -1.73 11.08; Al -7.20 -0.85 -8.94; Sc 0.07 3.22 -11.26; Sc -2.81 -1.57 -11.26; Sc 2.77 -1.67 -11.26; Al 4.42 0.90 11.09; Al -4.41 0.97 11.22; Al 5.69 -1.64 11.09; Al -5.61 -1.67 11.22; Al 7.25 0.72 11.09; Al -7.29 0.68 11.22"}, "run_times": ["relaxations with the learned potential PET-MAD, which propose the guest's sites, 3 runs (108 to 124 atoms): 134 to 149 s each on 16 vCPUs (AMD EPYC).", "r²SCAN relaxation, 17 runs (108 to 124 atoms): 72 to 634 s each on 8 vCPUs (AMD EPYC, AMD EPYC 9755, Intel Xeon).", "r²SCAN single point, with a search for lower electronic states, in the DFT code, 2 runs (108 atoms): 221 to 531 s each on 8 vCPUs (AMD EPYC, Intel Xeon).", "PBEsol stresses of the perfect crystal, for its lattice, in the DFT code (4 atoms): 5 s on 16 vCPUs (AMD EPYC).", "PBEsol single point, with a search for lower electronic states, in the DFT code, 2 runs (108 atoms): 75 to 266 s each on 8 vCPUs (AMD EPYC, Intel Xeon).", "RPBE stresses of the perfect crystal, for its lattice, in the DFT code (4 atoms): 5 s on 16 vCPUs (AMD EPYC).", "RPBE single point, with a search for lower electronic states, in the DFT code, 2 runs (108 atoms): 100 to 259 s each on 8 vCPUs (AMD EPYC, Intel Xeon).", "r²SCAN single point, with a search for lower electronic states, in the DFT code, 6 runs (124 atoms): 563 to 1,319 s each on 16 vCPUs (AMD EPYC, Intel Xeon, Intel Xeon 6975P-C).", "PBEsol single point, with a search for lower electronic states, in the DFT code, 3 runs (124 atoms): 22 to 33 s each on one H100.", "PBEsol single point, with a search for lower electronic states, in the DFT code (124 atoms): 132 s on 16 vCPUs (AMD EPYC).", "RPBE single point, with a search for lower electronic states, in the DFT code, 3 runs (124 atoms): 18 to 24 s each on one H100.", "RPBE single point, with a search for lower electronic states, in the DFT code (124 atoms): 222 s on 16 vCPUs (AMD EPYC).", "r²SCAN single point, with a search for lower electronic states, in the DFT code (124 atoms): 45 s on one H200.", "r²SCAN single point, with a search for lower electronic states, in the DFT code, 2 runs (124 atoms): 48 to 57 s each on one H100.", "PBEsol single point, with a search for lower electronic states, in the DFT code (124 atoms): 22 s on one H200.", "RPBE single point, with a search for lower electronic states, in the DFT code (124 atoms): 21 s on one H200."]}